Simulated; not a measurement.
{"formula": "BaMg5Bi4", "space_group": "P-3m1", "property": "point defect", "of": {"defect": "Pr on Ba's site"}, "method": {"name": "HSE06 supercell at one k-point, with the atoms held where r²SCAN+rVV10 left them after a search in PBEsol, and corrected for its size, with the 4f electrons of Pr held in the core, as many as Pr³⁺ has", "program": "VASP 6.6.1, with our DFT code for the band gap and the permittivities, and pydefect 0.10.1 for the correction", "known_error": "This sort of defect wasn't checked systematically, but donors' levels deeper than 0.1 eV were 0.3 eV from measured ones on average, and anion vacancies' 0.5 eV; any level at which the 4f shell of Pr gains or loses an electron is missing, and so is any charge that needs one."}, "notes": ["Charges from +1 to −1 were calculated, in a supercell of 60 atoms whose images lie 9.5 Å apart. There, at one mean-value k-point, away from Γ, VASP relaxed ten defect structures with PBEsol, and then, with r²SCAN+rVV10, the best at each charge that the defect held. A relaxation stops, often at its first step in the second functional, once it is predicted to gain under 4 meV more in the first or 8 meV in the second, and that gain is counted. One that runs out of steps may have up to 50 meV left. The size correction (after Kumagai and Oba) uses a static permittivity of 23 to 24 by axis.", "Only the nearest neighbours are listed, so longer bonds may be left out.", "A shallow level's depth isn't the hybrid's own, since the model takes its mass and permittivity from the study in r²SCAN.", "The remaining notes are on the crystal's structure and ground state.", "Without spin–orbit coupling, the gap in r²SCAN+rVV10 of a compound of Pb, Bi or Po can be far wider than the real one, as it is in PbTe and Bi₂Te₃.", "With spin–orbit coupling a gap in r²SCAN+rVV10 is usually too narrow, so it needn't be nearer the real one than the gap without."], "caution": "Some of these results are doubtful; see the notes after them.", "values": {"host_band_gap_eV": 0.59, "stable_charges": [1, 0], "transition_levels": [{"charges": "+1/0", "above_valence_band_eV": 0.59, "below_conduction_band_eV": 0.0, "kind": "shallow donor"}]}, "structure": {"cell": {"a": 4.756, "c": 15.643}, "sites": [["Ba", "1a", 0, 0, 0], ["Mg", "1b", 0, 0, 0.5], ["Mg", "2d", "1/3", "2/3", 0.2048], ["Mg", "2d", "1/3", "2/3", 0.67], ["Bi", "2d", "1/3", "2/3", 0.3962], ["Bi", "2d", "1/3", "2/3", 0.8581]], "relaxed_in": "r²SCAN+rVV10", "starting_structure": "a calculated one, made by putting other elements into a structure from the Materials Project or the Crystallography Open Database and relaxing it with the learned potential PET-OMat"}, "ground_state": {"method": "r²SCAN+rVV10", "program": "our DFT code", "energy_above_hull_meV_per_atom": 7, "magnetic_order": "none"}, "notes_on_the_results": {"notes": ["VASP then ran HSE06 on two of the defect's structures and on the perfect cell, with the atoms held. Those are the states that were stable in r²SCAN or might become so, and the hybrid hasn't tested any other charge. The valence-band top is the perfect cell's highest level, moved by r²SCAN's step from its k-point to the true top, and the gap of 0.6 eV is HSE06's by our DFT code. Spin–orbit coupling is left out, and may narrow that gap by up to about 1 eV.", "As the Fermi level rises through the gap, the defect's charge goes from +1 to 0. (+1/0) is shallow: no deeper state of its electron was found, and a hydrogen-like model with a calculated band mass of 0.3 free-electron masses binds it by under 0.01 eV. No negative state was found to be stable in the gap.", "Counting from the valence-band top, the study from r²SCAN+rVV10's energies, in the same gap, has (+1/0) shallow, under 0.01 eV from the conduction-band bottom by a hydrogen-like model.", "At a charge of +1, it has 6 Bi at 3.40 Å and 6 Mg at 4.23 Å, where Ba had 6 Bi at 3.53 Å and 6 Mg at 4.22 Å.", "In HSE06 some of the charge is in a band at a charge of 0, so that state is left out.", "The 4f electrons of Pr are held in the core, so any band edge, level or trapping that they would bring is left out. At a charge of −1 the extra electrons spread widely from each of the search's usual starting structures that settled in PBEsol, whose conduction band lies too low. So four distorted starting structures were relaxed again at a k-point where that band lies 0.55 eV higher. None gave a settled structure with those electrons localised in the gap. A DX centre isn't ruled out.", "These further numbers aren't settled. A state at a charge of 0 isn't counted, since some of the charge is in a band. If it is counted, then by HSE06's own states, at +1 and 0, (+1/0) lies 0.30 eV inside the conduction band. The energy of so spread an electron depends on the cell. At its one k-point, the perfect crystal's lowest empty level lies 0.58 eV above the conduction-band bottom, and the electron gains up to 0.07 eV by exchange with itself."]}, "run_times": {"this_property": ["Our DFT code, r²SCAN single point, 2 runs (10 atoms): 6 s (36 k-points) and 8 s (144 k-points) on 4 vCPUs (AMD EPYC).", "Our DFT code, r²SCAN single point with band energies (10 atoms, 98 k-points, bands at 76 k-points): 11 s on 16 vCPUs (AMD EPYC).", "Our DFT code, r²SCAN single point with band energies, 3 runs (10 atoms, 98 k-points): from 8 s (bands at 5 k-points) to 12 s (bands at 26 k-points) on 4 vCPUs (AMD EPYC), summing to 31 s.", "Our DFT code, HSE06 single point with band energies (10 atoms, 72 k-points, bands at 1 k-point): 69 s on 16 vCPUs (AMD EPYC).", "Our DFT code, r²SCAN single point with band energies (10 atoms, 72 k-points, bands at 4 k-points): 5 s on 4 vCPUs (AMD EPYC).", "Our DFT code, r²SCAN DFPT Γ-point phonons, permittivity and Born charges with their ground state (10 atoms, 144 k-points, 1,125-point k-mesh for the density and further k-points of its own for the field's response): 2.6 min on 16 vCPUs (AMD EPYC).", "pydefect, finite-size charge corrections, 10 runs: 2 to 3 s each on 4 vCPUs, summing to 21 s.", "Its runs, timed or not, include those on the perfect crystal, and the semilocal search for the defect's structures."]}}